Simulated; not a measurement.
{"formula": "Zr6Sb2As", "space_group": "Amm2", "property": "plasma frequency and Fermi velocity", "method": {"name": "r²SCAN", "program": "The DFT code and BoltzTraP2 26.3.1", "known_error": "In our tests on 28 metals, its plasma frequencies missed the measured ones by 13% in the median and were mostly too high, most of all in the magnets Fe and FeSn, at 1.7 and 2.6 times the measured."}, "notes": ["BoltzTraP2 interpolated the bands from 472 irreducible k-points. The sums over the Fermi surface are at 300 K, without spin–orbit coupling. The plasma frequency is Drude's, unscreened. All electrons are taken to have one mean free path λ, which isn't calculated. Correlations that make electrons heavier are left out."], "values": {"plasma_frequency_eV": 2.26, "rms_fermi_velocity_1e5_m_per_s": 2.08, "resistivity_times_mean_free_path_1e-16_ohm_m2": 24.1, "lowest_plasma_frequency_eV": 2.18, "highest_plasma_frequency_eV": 2.3, "resistivity_times_mean_free_path_along_best_axis_1e-16_ohm_m2": 22.7, "resistivity_times_mean_free_path_along_worst_axis_1e-16_ohm_m2": 25.1}, "structure": {"cell": {"a": 3.902, "b": 13.162, "c": 7.622}, "sites": [["Zr", "2a", 0, 0, 0], ["Zr", "2b", 0.5, 0, 0.3474], ["Zr", "4d", 0, 0.1208, 0.6223], ["Zr", "4e", 0.5, 0.1972, 0.9449], ["Sb", "4d", 0, 0.1691, 0.2472], ["As", "2b", 0.5, 0, 0.7564]], "relaxed_in": "r²SCAN", "starting_structure": "a calculated one from the Alexandria database"}, "ground_state": {"method": "r²SCAN", "program": "dft", "energy_above_hull_meV_per_atom": 10, "magnetic_order": "none"}, "notes_on_the_results": {"notes": ["The plasma frequency is 2.30 eV along a, 2.30 along c and 2.18 along b, with a root mean square of 2.26. On their own k-mesh, these sums have 0.98 states per eV and atom at the Fermi level.", "The resistivity times λ is 22.7 × 10⁻¹⁶ Ω m² along a, 24.7 along c and 25.1 along b, with a harmonic mean of 24.1."]}, "run_times": {"this_property": ["r²SCAN single point with band energies (9 atoms, 210 k-points, bands at 73 k-points): 32 s on 4 vCPUs (AMD EPYC).", "r²SCAN single point with band energies, 4 runs (9 atoms, 210 k-points): from 17 s (bands at 189 k-points) to 28 s (bands at 320 k-points) on 16 vCPUs (AMD EPYC), summing to 95 s.", "BoltzTraP2, band interpolation and Boltzmann transport, 3 runs (9 atoms, 6 bands): from 2 s (73 irreducible k-points) to 5 s (472 irreducible k-points) on 4 vCPUs (AMD EPYC), summing to 9 s.", "Together these used 28 vCPU-minutes."]}}